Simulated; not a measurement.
{"formula": "Ti3CoAl3Si2", "space_group": "P-62m", "property": "electric field gradients and quadrupole couplings", "method": {"name": "r²SCAN", "program": "dft", "known_error": "In our tests on 74 crystals, none a known magnet or with a U, 83 quadrupole couplings lay typically 10% from the measured ones, but small ones can be far off, and in four salts with nearly degenerate d orbitals Fe's Mössbauer splittings were mostly 1.6 to 3 times too large."}, "notes": ["The gradients are for atoms at rest. Vzz is the tensor's principal value of largest size. A coupling is the size of eQVzz/h, for the isotope's tabulated quadrupole moment Q (Stone, IAEA, INDC(NDS)-0833, 2021).", "The gradients are those of the magnetic state, whose order, uneven filling of the orbitals or slight distortion can give a site a gradient or an asymmetry that the structure's symmetry forbids. Where it makes a site's atoms differ, the largest is given. An NQR line leaves out the hyperfine field of that order, which would split it.", "The remaining notes are on the crystal's structure and ground state.", "r²SCAN puts the magnetic metals Cr, Fe and Co too low in energy beside many of their compounds, so one that has been made can seem unstable, most of all where that element is among its competing phases.", "r²SCAN can give a metal moments that are too large, or that the real one lacks, and can choose the wrong order."], "caution": "Some of these results are doubtful; see the notes after them.", "structure": {"cell": {"a": 6.426, "c": 3.662}, "sites": [["Ti", "3f", 0.4032, 0, 0], ["Co", "1a", 0, 0, 0], ["Al", "3g", 0.7572, 0, 0.5], ["Si", "2d", "1/3", "2/3", 0.5]], "relaxed_in": "r²SCAN", "starting_structure": "a calculated one from the Alexandria database"}, "values": {"sites": {"Ti": {"Vzz_1e21_V_per_m2": 1.18, "asymmetry": 0.75, "isotope": "49Ti", "quadrupole_coupling_size_MHz": 7.06, "highest_NQR_line_MHz": 1.42}, "Co": {"Vzz_1e21_V_per_m2": -1.29, "asymmetry": 0.0, "isotope": "59Co", "quadrupole_coupling_size_MHz": 13.1, "highest_NQR_line_MHz": 2.82}, "Al": {"Vzz_1e21_V_per_m2": -1.62, "asymmetry": 0.34, "Vzz_axis": "along c", "isotope": "27Al", "quadrupole_coupling_size_MHz": 5.73, "highest_NQR_line_MHz": 1.68}, "Si": {"Vzz_1e21_V_per_m2": -1.25, "asymmetry": 0.0}}}, "ground_state": {"method": "r²SCAN", "program": "dft", "energy_above_hull_meV_per_atom": 79, "magnetic_order": "ferromagnetic"}, "notes_on_the_results": {"notes": ["By Löwdin's projections, Al's p orbital along the axis of Vzz holds 0.94 electrons, and the two across it 0.75 each on average. These counts move charge from anions to cations, so they compare only between sites with like neighbours, and to about 0.03 electron. In our tests an imbalance of under 0.2 electron followed the gradient poorly.", "At Ti, Co and Si, a coarser mesh of k-points may change the gradient by up to a quarter, or by 0.04 × 10²¹ V/m² where it is small."]}, "run_times": {"this_property": ["r²SCAN single point with electric field gradients, 2 runs (9 atoms, spin-polarised): 55 s (1,700 k-points) and 3.1 min (3,718 k-points) on 16 vCPUs (Intel Xeon).", "r²SCAN single point (9 atoms, 896 k-points, spin-polarised): 2.2 min on 4 vCPUs (Intel Xeon).", "Together these used 74 vCPU-minutes."]}}